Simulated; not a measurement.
{"formula": "Gd2Ru2O7", "space_group": "Fd-3m", "property": "a calculation that gave no result", "of": {"calculation": "a search for hops corrected in HSE06", "settings": {"ion": "Gd", "by": "vacancy", "directions": 1}}, "method": {"name": "a search for hops corrected in HSE06, for the crystal as relaxed in r²SCAN", "program": "dft"}, "notes": ["The remaining notes are on the crystal's structure and ground state.", "r²SCAN can choose the wrong magnetic order, or give one to a crystal that really has none."], "caution": "Some of these results are doubtful; see the notes after them.", "structure": {"origin_choice": 2, "cell": {"a": 10.233}, "sites": [["Gd", "16c", 0, 0, 0], ["Ru", "16d", 0.5, 0.5, 0.5], ["O", "8a", 0.125, 0.125, 0.125], ["O", "48f", 0.416, 0.125, 0.125]], "relaxed_in": "r²SCAN", "starting_structure": "a calculated one from the Materials Project"}, "ground_state": {"method": "r²SCAN", "program": "dft", "energy_above_hull_meV_per_atom": 0, "magnetic_order": "antiferromagnetic", "kind_of_order_is_decided_in_this_method": false}, "notes_on_the_results": {"notes": ["Those differ slightly, which adds to the error of any difference between the runs, and can by itself fail a check.", "No barrier is given for Gd by vacancies, since HSE06's saddle wasn't reached in 10 steps. The search ran in the learned potential PET-OMat, in a supercell of 88 atoms that repeats every 10.2 Å, with the crystal's lattice held. The vacancy is made by removing Gd³⁺, against a uniform background charge. A real vacancy may take a lower charge than that. The lattice is r²SCAN's, and HSE06's own could give another barrier. r²SCAN by the DFT code ran first, and put the saddle that seems to limit the path at 2.67 eV, with no correction for the cell's size. That isn't HSE06's value. Energies are counted from the vacancy's lowest form, and the potential's values, with the same correction for the cell's size, are in brackets. Those values and all of the potential's other figures below come from structures that the potential relaxed and DFT didn't. The hop calculated in HSE06 is one of 3.62 Å along ⟨110⟩, with its saddle at 2.74 eV (2.32). DFT's steps broke off before they had settled the saddle at 2.74 eV, so that energy is only the last step's, and is no result. The potential's own energies, on structures that it relaxed and DFT didn't, give 2.32 eV. Taken as they stand, DFT's give a path in all three directions at 2.74 eV, which includes −0.08 eV for the cell's size, from structures that the potential relaxed and DFT didn't. That figure comes from a run that broke down, so it is no result. For such a defect a potential can be much farther from DFT than for a simple ion in a salt. In the supercell the potential has 2.40 eV for the saddle that limits its own easiest path, and on the same structures, with no atom moved, a second potential, MACE-MPA-0, has 2.42 eV.", "The remaining notes are on the crystal's structure and ground state.", "The magnetic order is undecided, since the states that were compared may fill their orbitals differently.", "In its magnetic order, a distortion shifts atoms by up to 0.02 Å, which is averaged out in the structure that is given.", "Without a U, the gap in r²SCAN of a compound with moments on an open d shell can be several times too narrow.", "The ground state leaves out spin–orbit coupling, which is strong on Ru, and can change or remove the moments, and with them the order and any gap."]}, "run_times": {"this_calculation": ["PBEsol+U single point, 2 runs (44 atoms, 4 k-points, spin-polarised): 14 to 16 s each on 4 vCPUs (AMD EPYC).", "PBEsol+U search for the lowest filling of the orbitals (44 atoms, 4 k-points, spin-polarised, light settings): 3.0 min on 16 vCPUs (AMD EPYC).", "HSE06 single point, 2 runs (44 atoms, 4 k-points, spin-polarised): 4.8 to 4.9 min each on 16 vCPUs (AMD EPYC).", "HSE06 single point, 2 runs (87 atoms, 4 k-points, spin-polarised, charged cell): 22 to 34 min each on 32 vCPUs (AMD EPYC).", "r²SCAN single point (44 atoms, 4 k-points, spin-polarised): 20 s on 4 vCPUs (AMD EPYC).", "r²SCAN single point, 11 runs (87 atoms, 4 k-points, spin-polarised, charged cell): 42 to 64 s each on 16 vCPUs (AMD EPYC), summing to 9.2 min.", "The learned potential PET-OMat, relaxations and nudged elastic bands for a vacancy's hops, then single points of the smaller cell in MACE-MPA-0 (87 atoms, at least 1 path, minima and saddles relaxed again with 175 atoms): 2.8 min on 16 vCPUs (AMD EPYC).", "The learned potential PET-OMat, finite-difference Hessian to precondition DFT's steps, 2 runs (87 atoms): 90 to 91 s each on 4 vCPUs (AMD EPYC).", "HSE06 single point, 14 runs (87 atoms, 4 k-points, spin-polarised, charged cell): 2.0 to 3.7 min each on 32 vCPUs (AMD EPYC), summing to 40 min.", "Together these used 58 vCPU-hours."]}}